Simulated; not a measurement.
{"material": "amorphous SiO₂/largely crystalline HfO₂ with an oxide layer of 75% Sn and 25% Li", "family": "dipole layers between amorphous silica and largely crystalline hafnia", "design": {"dopant": "Sn", "codopant": "Li", "share": 25}, "added_cations_1e14_per_cm2": {"Li": 1.81, "Sn": 5.44}, "method": "Learned potentials made this structure. NEP89 quenched the two films, and PET-MAD relaxed them, and then, with every mass set to 25 u, melted the middle of the stack at 5000 K, held it at 3200 K for 4.5 ps, cooled it to 1400 K in 9 ps and then to 100 K, and relaxed it. r²SCAN at 500 eV (PAW, Γ point, dipole correction) then relaxed it for up to 12 steps, towards 0.12 eV/Å. Atoms tagged 0 stayed where the potentials put them, and those tagged 2 moved as one body. The undoped stacks' and crystalline oxides' values were calculated beforehand in the DFT code, with the same PAW files. A threshold shift is the vacuum step of a blank, which is the same stack with a layer of HfO₂, less this stack's.", "check_against_measurements": "This method missed its check: for six elements, differences between mean shifts were 0.32 V off, where 0.25 was allowed and predicting no change gives 0.44. That supports a large change's direction, and not its size. The other quantities are unchecked. No measured shift was compared for Li. No measured shift was compared for Sn.", "limits": "There is no silicon channel, gate metal or fixed charge, and the layer was put at the interface by hand. The potentials have no explicit long-range electrostatics. PET-MAD's energies favour large dipoles more than r²SCAN's do, so it probably exaggerates differences between layers. The slab's free faces can set its gap. The melt's height is fixed by an assumed volume for each oxide, which the added thickness mostly repeats.", "note": "This is one small glass. Its step scatters from glass to glass by 0.6 to 1.2 V, depending on the layer, so only the mean of many is a prediction. A state's shares are as the DFT code divides it among the atoms, and another division would give other shares.", "zero_of_the_shifts": "The blank only adds HfO₂ to HfO₂, which should shift nothing, yet its vacuum step lies 0.26 ± 0.05 V from that of the stack with no layer, for an unknown cause. So the zero of these shifts is unsure by about that much, and those from the blank were mostly more negative than the measured ones.", "threshold_shift_of_all_cells_V": {"mean": -0.307, "standard_error": 0.076, "cells": 122, "mean_from_the_stack_with_no_layer": -0.059}, "r2SCAN": {"vacuum_step_hafnia_less_silica_eV": -2.866, "slab_gap_eV": 2.365, "highest_filled_state_shares": {"O": 0.96, "Si": 0.04, "Hf": 0.0, "Li": 0.0, "Sn": 0.0}, "lowest_empty_state_shares": {"O": 0.55, "Si": 0.01, "Hf": 0.11, "Li": 0.0, "Sn": 0.33}, "threshold_shift_V": 1.898, "largest_force_left_eV_per_angstrom": 0.082, "dopants": {"Li": {"effective_coordination_number": 3.54, "oxygen_bond_angstrom": 1.953, "share_of_its_oxygens_on_Si": 0.12, "share_of_its_oxygens_on_Hf": 1.0}, "Sn": {"effective_coordination_number": 4.95, "oxygen_bond_angstrom": 2.032, "share_of_its_oxygens_on_Si": 0.38, "share_of_its_oxygens_on_Hf": 0.54}}, "Si_O_Si_bridges": 43, "oxygens_on_one_Si": 11, "O_O_bonds": 0}, "structure_from_the_learned_potentials": {"cell_angstrom": [10.5, 10.5, 29.0], "elements": "O O O Si O O Si O O Si Si Si O O Si Si O Si O Si O Si Si Si O O Si O Si O O O Si Si O O Si O O Si O O Si O O O O O O O O O O Si O Si Si O O Si O O O O O O O O Si O O O O Hf Hf O O O O O O O O Hf Hf O O Hf O O O Hf O O O O Hf Hf O O O O Hf O Hf O O O Hf O Hf Hf O O O O O Hf Hf Hf O O O Hf Hf O O Hf O Hf O O O Hf O Hf O O O O Hf O Hf O O O O Li O O O O Sn Sn O O O O Li Sn O Sn Sn Sn O", "tags": "011011110011110001000010000011011101011110111101000011001110011110001010212112212221211212111111112222111222212212111221122122111222221121122211111111111111111111111", "positions_angstrom": [[9.99, 1.163, 5.433], [6.74, 1.166, 10.946], [4.761, 10.463, 17.796], [6.334, 0.602, 7.223], [10.229, 8.267, 9.397], [5.862, 3.627, 11.688], [8.509, 6.795, 12.568], [0.765, 9.557, 11.403], [8.33, 4.993, 7.926], [7.31, 4.896, 9.19], [0.888, 3.112, 8.973], [3.783, 7.486, 9.399], [9.183, 8.079, 11.854], [10.384, 4.021, 9.868], [10.016, 8.405, 7.814], [2.273, 7.023, 7.043], [2.165, 5.665, 6.145], [6.337, 7.326, 10.778], [5.89, 4.426, 8.51], [10.462, 2.546, 6.223], [2.137, 4.033, 8.215], [7.879, 7.685, 6.0], [4.426, 3.902, 12.38], [8.198, 4.75, 6.309], [9.816, 9.944, 7.313], [5.176, 10.099, 6.671], [4.969, 8.501, 6.893], [7.59, 0.715, 6.205], [6.992, 2.416, 11.954], [7.164, 6.423, 9.718], [8.616, 7.689, 7.438], [7.954, 3.902, 10.239], [9.366, 3.978, 11.241], [9.881, 9.031, 10.78], [2.608, 6.528, 8.568], [9.17, 5.484, 11.889], [9.007, 10.452, 5.988], [1.669, 1.825, 16.07], [3.392, 2.755, 11.933], [7.264, 10.339, 10.176], [3.031, 0.34, 11.179], [3.49, 7.952, 6.449], [8.797, 0.161, 16.806], [6.898, 6.876, 12.239], [8.865, 10.249, 10.442], [4.771, 1.75, 15.481], [8.546, 9.016, 5.236], [8.677, 6.886, 14.158], [6.987, 0.029, 8.588], [0.841, 7.789, 7.093], [8.214, 6.169, 5.466], [1.482, 3.083, 5.862], [0.399, 3.719, 12.252], [5.8, 2.69, 14.645], [6.249, 7.796, 6.155], [5.566, 3.624, 7.111], [2.248, 1.701, 11.519], [4.77, 6.917, 10.553], [1.558, 2.128, 10.098], [2.477, 4.132, 6.63], [10.492, 2.224, 7.805], [6.469, 1.878, 13.426], [6.574, 8.94, 10.639], [2.796, 8.534, 10.102], [0.63, 8.338, 15.727], [5.664, 2.043, 7.423], [4.088, 3.887, 6.482], [4.992, 8.235, 8.482], [2.38, 9.386, 11.403], [6.736, 4.058, 6.062], [8.582, 2.787, 12.166], [9.41, 3.754, 5.879], [3.467, 0.336, 21.75], [8.915, 0.349, 19.732], [2.054, 5.593, 22.235], [10.204, 3.752, 17.84], [2.324, 9.114, 20.058], [8.675, 2.094, 23.714], [8.677, 9.09, 23.715], [2.352, 5.642, 20.029], [0.939, 0.343, 21.949], [6.19, 3.844, 21.95], [0.617, 9.094, 23.761], [6.39, 5.68, 18.119], [9.971, 0.342, 23.342], [7.496, 7.506, 18.247], [3.564, 6.763, 15.039], [2.055, 9.093, 22.235], [4.764, 2.149, 19.423], [8.676, 5.594, 23.717], [2.225, 0.289, 18.09], [8.868, 3.788, 19.625], [7.655, 2.041, 20.159], [7.641, 0.242, 18.042], [7.561, 5.577, 20.025], [10.242, 7.314, 17.928], [3.739, 7.333, 19.637], [3.394, 4.959, 15.673], [8.718, 7.337, 21.757], [3.425, 9.091, 23.708], [8.719, 0.338, 21.758], [0.616, 2.094, 23.762], [3.425, 0.6, 16.313], [1.647, 5.452, 16.436], [1.11, 5.571, 18.297], [6.191, 0.345, 21.949], [3.466, 3.84, 21.751], [0.938, 3.843, 21.947], [4.718, 7.343, 23.336], [10.072, 5.521, 19.742], [7.307, 9.094, 22.242], [2.053, 2.094, 22.234], [7.541, 9.188, 20.143], [5.864, 2.093, 23.763], [4.838, 4.863, 17.075], [10.126, 2.012, 19.655], [2.325, 3.735, 18.23], [4.718, 0.342, 23.335], [9.971, 3.842, 23.341], [1.065, 2.132, 18.219], [2.273, 1.998, 20.062], [0.94, 7.342, 21.948], [6.192, 7.344, 21.951], [3.734, 3.82, 19.674], [4.718, 3.843, 23.336], [5.865, 5.593, 23.764], [9.918, 3.841, 14.856], [6.231, 9.123, 18.528], [2.916, 8.796, 12.79], [7.305, 2.094, 22.241], [3.424, 2.091, 23.705], [3.425, 5.594, 23.706], [0.618, 5.592, 23.761], [9.971, 7.342, 23.341], [4.868, 9.128, 19.997], [8.933, 7.261, 19.648], [3.468, 7.339, 21.75], [4.908, 5.504, 19.644], [10.064, 9.061, 19.821], [8.716, 3.841, 21.758], [7.306, 5.594, 22.243], [5.865, 9.095, 23.762], [3.683, 0.365, 19.636], [7.48, 3.781, 18.126], [1.402, 1.351, 12.912], [8.496, 9.25, 16.105], [3.573, 5.262, 12.111], [3.795, 7.839, 16.63], [6.839, 3.486, 15.524], [8.883, 1.585, 16.108], [10.182, 0.114, 17.782], [8.315, 5.74, 16.659], [8.62, 3.697, 16.3], [0.79, 2.619, 14.28], [0.995, 6.813, 13.293], [2.353, 7.45, 18.121], [5.068, 7.502, 17.994], [4.778, 3.878, 14.024], [6.487, 2.125, 18.617], [2.122, 8.042, 14.403], [3.157, 9.381, 15.575], [1.001, 8.991, 18.352], [1.67, 5.157, 12.633], [9.329, 7.388, 15.917], [2.217, 4.027, 14.229]]}, "structure_after_r2SCAN": {"cell_angstrom": [10.5, 10.5, 29.0], "elements": "O O O Si O O Si O O Si Si Si O O Si Si O Si O Si O Si Si Si O O Si O Si O O O Si Si O O Si O O Si O O Si O O O O O O O O O O Si O Si Si O O Si O O O O O O O O Si O O O O Hf Hf O O O O O O O O Hf Hf O O Hf O O O Hf O O O O Hf Hf O O O O Hf O Hf O O O Hf O Hf Hf O O O O O Hf Hf Hf O O O Hf Hf O O Hf O Hf O O O Hf O Hf O O O O Hf O Hf O O O O Li O O O O Sn Sn O O O O Li Sn O Sn Sn Sn O", "tags": "011011110011110001000010000011011101011110111101000011001110011110001010212112212221211212111111112222111222212212111221122122111222221121122211111111111111111111111", "positions_angstrom": [[9.99, 1.163, 5.433], [6.696, 1.152, 10.907], [4.69, 10.336, 17.67], [6.334, 0.602, 7.223], [10.206, 8.25, 9.4], [5.826, 3.63, 11.627], [8.492, 6.741, 12.518], [0.742, 9.538, 11.392], [8.33, 4.993, 7.926], [7.31, 4.896, 9.19], [0.893, 3.103, 8.952], [3.786, 7.474, 9.382], [9.177, 8.046, 11.862], [10.39, 3.999, 9.864], [10.016, 8.405, 7.814], [2.273, 7.023, 7.043], [2.165, 5.665, 6.145], [6.319, 7.315, 10.768], [5.89, 4.426, 8.51], [10.462, 2.546, 6.223], [2.137, 4.033, 8.215], [7.879, 7.685, 6.0], [4.375, 3.879, 12.29], [8.198, 4.75, 6.309], [9.816, 9.944, 7.313], [5.176, 10.099, 6.671], [4.969, 8.501, 6.893], [7.59, 0.715, 6.205], [6.946, 2.409, 11.891], [7.167, 6.417, 9.725], [8.616, 7.689, 7.438], [7.936, 3.856, 10.209], [9.335, 3.928, 11.201], [9.854, 9.009, 10.778], [2.608, 6.528, 8.568], [9.177, 5.449, 11.828], [9.007, 10.452, 5.988], [1.586, 1.706, 15.964], [3.391, 2.681, 11.898], [7.24, 10.32, 10.165], [3.039, 0.281, 11.137], [3.49, 7.952, 6.449], [8.722, 0.016, 16.66], [6.881, 6.842, 12.224], [8.834, 10.227, 10.47], [4.663, 1.723, 15.385], [8.546, 9.016, 5.236], [8.656, 6.74, 14.113], [6.987, 0.029, 8.588], [0.841, 7.789, 7.093], [8.214, 6.169, 5.466], [1.482, 3.083, 5.862], [0.336, 3.627, 12.228], [5.703, 2.656, 14.555], [6.249, 7.796, 6.155], [5.566, 3.624, 7.111], [2.251, 1.638, 11.457], [4.756, 6.898, 10.549], [1.561, 2.09, 10.056], [2.477, 4.132, 6.63], [10.492, 2.224, 7.805], [6.386, 1.853, 13.35], [6.549, 8.927, 10.648], [2.771, 8.497, 10.079], [0.598, 8.233, 15.718], [5.664, 2.043, 7.423], [4.088, 3.887, 6.482], [4.992, 8.235, 8.482], [2.351, 9.346, 11.368], [6.736, 4.058, 6.062], [8.533, 2.758, 12.147], [9.41, 3.754, 5.879], [3.382, 0.167, 21.605], [8.838, 0.177, 19.586], [1.969, 5.423, 22.09], [10.118, 3.595, 17.726], [2.222, 8.961, 19.907], [8.59, 1.925, 23.569], [8.592, 8.921, 23.571], [2.275, 5.478, 19.893], [0.854, 0.174, 21.804], [6.105, 3.675, 21.805], [0.532, 8.924, 23.616], [6.327, 5.522, 17.986], [9.886, 0.173, 23.197], [7.427, 7.372, 18.11], [3.497, 6.655, 14.97], [1.97, 8.923, 22.09], [4.677, 1.996, 19.304], [8.591, 5.425, 23.572], [2.148, 0.147, 17.952], [8.782, 3.61, 19.493], [7.565, 1.865, 20.018], [7.57, 0.073, 17.896], [7.47, 5.42, 19.882], [10.171, 7.129, 17.821], [3.668, 7.168, 19.496], [3.321, 4.848, 15.572], [8.634, 7.168, 21.612], [3.34, 8.921, 23.563], [8.634, 0.169, 21.614], [0.532, 1.924, 23.618], [3.352, 0.506, 16.19], [1.561, 5.321, 16.327], [1.024, 5.383, 18.177], [6.106, 0.176, 21.804], [3.381, 3.671, 21.607], [0.853, 3.673, 21.802], [4.634, 7.173, 23.192], [9.978, 5.352, 19.628], [7.222, 8.925, 22.097], [1.968, 1.925, 22.089], [7.449, 9.036, 20.008], [5.78, 1.924, 23.618], [4.713, 4.69, 17.038], [10.034, 1.842, 19.52], [2.233, 3.573, 18.108], [4.633, 0.173, 23.19], [9.886, 3.673, 23.196], [0.98, 1.972, 18.086], [2.186, 1.831, 19.929], [0.855, 7.173, 21.804], [6.107, 7.175, 21.806], [3.671, 3.684, 19.517], [4.634, 3.673, 23.191], [5.78, 5.423, 23.619], [9.859, 3.738, 14.792], [6.142, 8.976, 18.398], [2.877, 8.742, 12.756], [7.22, 1.925, 22.096], [3.339, 1.922, 23.56], [3.341, 5.425, 23.561], [0.534, 5.422, 23.616], [9.886, 7.173, 23.196], [4.775, 8.967, 19.863], [8.85, 7.093, 19.511], [3.383, 7.169, 21.605], [4.84, 5.364, 19.549], [9.987, 8.894, 19.653], [8.631, 3.672, 21.614], [7.221, 5.424, 22.098], [5.78, 8.926, 23.618], [3.594, 0.214, 19.5], [7.388, 3.609, 18.012], [1.398, 1.272, 12.844], [8.446, 9.106, 15.954], [3.481, 5.205, 11.994], [3.772, 7.748, 16.501], [6.744, 3.432, 15.451], [8.788, 1.451, 15.982], [10.105, -0.035, 17.641], [8.241, 5.588, 16.588], [8.539, 3.555, 16.193], [0.719, 2.539, 14.162], [0.94, 6.729, 13.246], [2.287, 7.294, 17.992], [5.002, 7.347, 17.864], [4.71, 3.87, 13.944], [6.394, 1.949, 18.467], [2.071, 7.947, 14.332], [3.108, 9.284, 15.478], [0.93, 8.824, 18.156], [1.591, 5.085, 12.537], [9.28, 7.248, 15.857], [2.144, 3.946, 14.138]]}, "run_times": ["melt and quench of 2 cells with the learned potential PET-MAD, 64 runs (165 atoms): 2,043 to 7,352 s each on 4 vCPUs (AMD EPYC, Intel Xeon).", "r²SCAN relaxation, 126 runs (165 atoms): 115 to 735 s each on 16 vCPUs (AMD EPYC, Intel Xeon).", "HSE06 single point, 3 runs (165 atoms): 440 to 572 s each on 16 vCPUs (AMD EPYC)."]}